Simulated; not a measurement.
{"title": "Al(CH₃)₃(g) → Al(CH₃)₂* + CH₃*, at whichever two nearby dimer atoms give the lowest path (bare Si and bare Si) on Si(001)-2×1", "sort": "dissociative adsorption", "process": "epitaxy on Si from the vapour, or its doping, pretreatment or contamination", "equation": "Al(CH₃)₃(g) → Al(CH₃)₂* + CH₃*", "surface": "Si(001)-2×1: rows of dimers, eight to a cell. It is clean. The site is whichever two nearby dimer atoms give the lowest path (Si and Si), which are bare. In the equation, * marks a group on the surface.", "molecules": ["trimethylaluminium"], "series": [{"series": "dissociative adsorption, as the reaction changes (crystal: Si; face: (001)-2×1; cover of the other sites: none; at whichever two nearby dimer atoms give the lowest path (bare Si and bare Si))", "what_changes": "the reaction", "here": "Al(CH₃)₃(g) → Al(CH₃)₂* + CH₃*"}, {"series": "dissociative adsorption, as the crystal changes (reaction: Al(CH₃)₃(g) → Al(CH₃)₂* + CH₃*; face: (001)-2×1; cover of the other sites: none; site: whichever two nearby dimer atoms give the lowest path)", "what_changes": "the crystal", "here": "Si, at whichever two nearby dimer atoms give the lowest path (bare Si and bare Si)"}], "method": {"slab": "The slab has 7 atomic layers, and was built at the bulk's r²SCAN+rVV10 lattice constants. Its lowest two layers are held, as is the underside's ending of H. The top's reconstruction and cover were chosen, and weren't tested against others. For this record DFT relaxed all but the 64 held atoms of the slab's 144 (Si₁₁₂H₃₂), in a periodic cell of 15.37 by 15.37 Å at 90° (2.36 nm²) that is 27.5 Å high. Any DFT that went into making the slab beforehand, as for its lattice constants, was done in our DFT code, another plane-wave PAW code.", "dft": "Plane-wave PAW DFT in VASP 6.6.1, with a cutoff of 500 eV, the single k-point (0.25, 0.25), Gaussian smearing of 0.02 eV and a dipole correction. Each gas is one molecule in a box, at the same cutoff. The PAW datasets are VASP's Al, C_GW_new, H_GW and Si, whose projectors are applied in real space on slabs. Structures were converged on r²SCAN+rVV10's own forces, to 0.03 eV/Å unless a doubt says otherwise, by our optimiser, in which a learned potential only chooses the next point. Each energy is then a single point from a fresh start, with its total moment held at a whole number. Where a closed shell on a slab had orbitals that polarise easily, or a narrow gap, a start with opposed moments was tried too, and a triplet if that won, if the gap was narrow or, in r²SCAN+rVV10, if one atom had filled and empty levels close together. A molecule with a small gap was tried at other total moments. Other methods began from r²SCAN+rVV10's moments, and on a slab kept an open shell's total. The lowest state is given, and that search can miss a lower one. The values in HSE06-D3(BJ), rev-vdW-DF2 and RPBE are such single points on r²SCAN+rVV10's structures, and not those methods' own minima or saddles. RPBE has no dispersion term, so can put a state that dispersion binds, as it does a large adsorbed molecule, far too high. Short launches in RPBE start each run, seed its spins, and print the charges of r²SCAN+rVV10's orbitals, which they then hold still. Their energies and forces, of which VASP can warn, aren't used.", "search": "Paths were searched with the potential PET-MAD (PET-MAD-S 1.6, learned from r²SCAN without spin), with D3(BJ) added. From 10 choices of reacting atoms it relaxed 80 poses with the bonds half made, tried to climb from 16 of them to saddles, and drove the bonds from 10 other starts, and found 6 paths, repeats included. The choices were of these sorts: the two halves go to the two atoms of one dimer; the two halves go to neighbouring atoms of two dimers in one row; the two halves go to facing atoms of two dimer rows; the two halves go to opposite ends of two neighbouring dimers. One of the lowest paths was then tried in DFT. A lower path, or another reaction altogether, may exist. Any barrier between the gas and the path's start wasn't searched for in DFT.", "zero_point_terms": "They are harmonic, from the vibrations of 20 atoms at and around the reacting bonds, with all the others held. Each is for r²SCAN+rVV10's own states, and needn't suit a method whose value is between others. DFT's are from central differences of 0.03 Å, which soften the turning of an X–H, so that a free H₂'s or HF's reads up to about 200i cm⁻¹. "}, "known_errors": ["This sort of step missed our check against measurements. Against 3 measured activation energies of hydrides' and HCl's sticking on Si(001) and Ge(001), with zero-point terms added and the lowest of our mechanisms for each, r²SCAN+rVV10 was off by 0.33 eV on average (98% of their mean size), and too low in each. On the same structures the error was 0.26 eV (77%) in HSE06-D3(BJ), 0.21 eV (62%) in rev-vdW-DF2, 0.19 eV (57%) in RPBE. An apparent activation energy of sticking is only a rough measure of the saddle's energy from the gas. These checks, and any counts of repeated searches, are from calculations in our DFT code, another code. On our DFT code's structures for 81 cases, VASP's barriers and energies differed from that code's by a mean 0.016 eV in r²SCAN+rVV10 (1.4% of their mean size), by 0.009 eV or less in HSE06-D3(BJ) and RPBE (under 1%), and by 0.031 eV in rev-vdW-DF2 (3%). In the 38 quickest of 64 cases that were repeated whole, r²SCAN+rVV10's values differed by a median 0.013 eV (1%). But three of those searches ended with another path or site, and had values up to fourfold, or 1.5 eV, apart.", "In 94 random steps of this kind, a second search with two to four times the tries found a path more than 0.1 eV lower, or one with no barrier, in 6, where barriers averaged 1.0 eV. Six slower ones hadn't ended, and neither search can find a mechanism that wasn't among its routes.", "In our DFT code, a finer k-mesh moved barriers and reaction energies by under 0.01 eV on average (under 1%), and by 0.17 eV at most.", "Energies are electronic ones, extrapolated to no smearing, with no zero-point, thermal or entropy terms and no spin–orbit coupling. They hold for this slab and coverage, and the slab's size wasn't varied for this case."], "doubts": ["Some of these results are doubtful; see the notes after them."], "reacting_bonds": {"site_and_mechanism": "the two halves go to neighbouring atoms of two dimers in one row", "bonds_to_form": ["Al145–Si11", "C146–Si15"], "bonds_to_break": ["Al145–C146"]}, "outcome": "No barrier was found along this path. DFT followed it downhill to the reacted state. It starts 0.27 eV below the reactants apart, with the gas's nearest atom 3.2 Å from one of the surface's. The gas can also stay whole, as the adsorbed complex, and the barrier from that is unknown.", "values": [{"quantity": "barrier from the path's start to its end", "definition": "No saddle was found, in r²SCAN+rVV10. The other methods didn't test that.", "eV": {"r²SCAN+rVV10": 0.0}}, {"quantity": "adsorption energy", "definition": "The energy of the adsorbed complex less that of the reactants apart. It's negative where the gas binds, before it reacts. Only places near the reacting sites were searched.", "eV": {"r²SCAN+rVV10": -0.94, "HSE06-D3(BJ)": -1.03, "rev-vdW-DF2": -0.92, "RPBE": -0.11}, "agreement": "The slab's 3 methods with dispersion agree on the sign, and span 0.11 eV, or 12% of r²SCAN+rVV10's value. RPBE, without dispersion, has the same sign as r²SCAN+rVV10.", "zero_point_term_to_add_eV": {"r²SCAN+rVV10": 0.01}}, {"quantity": "reaction energy", "definition": "The energy of the path's end less that of the reactants apart. It's negative where the step releases energy. The product is the minimum in which this path ends, relaxed again from a start with unpaired spins, and may not be the lowest.", "eV": {"r²SCAN+rVV10": -2.57, "HSE06-D3(BJ)": -2.64, "rev-vdW-DF2": -2.17}, "zero_point_term_to_add_eV": {"r²SCAN+rVV10": 0.1}}, {"quantity": "reaction energy to the lowest product found", "definition": "The same equation's energy, to the lowest product of a separate search over sites and conformers, which a learned potential proposed and DFT relaxed. No path to that product was calculated. This case's series take this value. Its route or site, before it relaxed: the two halves go to neighbouring atoms of two dimers in one row. In it Si11 is bonded to C146, Si23, Si27 and Si12; Si15 is bonded to Si31, Si27, Si16 and Al145; Al145 is bonded to C154, C150, Si15 and Si3; C146 is bonded to H147, H149, H148 and Si11.", "eV": {"r²SCAN+rVV10": -2.77, "HSE06-D3(BJ)": -2.76, "rev-vdW-DF2": -2.37, "RPBE": -1.64}, "agreement": "The slab's 3 methods with dispersion agree on the sign, and span 0.40 eV, or 14% of r²SCAN+rVV10's value. RPBE, without dispersion, has the same sign as r²SCAN+rVV10."}], "notes": ["HSE06-D3(BJ)'s exact exchange is on VASP's coarser grid (PRECFOCK = Fast). "], "states": {"about": "All of these are r²SCAN+rVV10's, unless a key names another method. An atom's number is its place in the cell, and a bonded neighbour is any atom within about 1.3 times the sum of the covalent radii, which at a saddle can be a mere contact. Energies count from the surface before the step, with any arriving gas far away. An atom's moment is that within its Voronoi cell. A slab's gap and edges are those of the whole thin slab at its k-points, surface states and underside included, so they aren't the material's own. Those points omit Γ, so they can overstate even the slab's gap, and serve only to compare states. Where a molecule has no bound empty level, its LUMO is a state of its box. The dipole is the whole cell's, and is positive where its positive end is on top. Bader's charges are left out where their basins were doubtful, and on a slab with covalent bonds between like atoms, where their signs can mislead. Hirshfeld's are on another scale, and are usually several times smaller. ", "in_order": [{"state": "the surface before the step", "is": "a minimum", "bonded_neighbours_Å": {"Si11": "Si12 2.34, Si23 2.39, Si27 2.39", "Si15": "Si27 2.33, Si31 2.33, Si16 2.34"}, "hirshfeld_charges_e": {"Si11": -0.08, "Si15": 0.1}, "gap_eV": {"r²SCAN+rVV10": 0.58, "HSE06-D3(BJ)": 0.94}, "band_edges_from_the_vacuum_eV": {"r²SCAN+rVV10": {"highest_filled": -5.35, "lowest_empty": -4.77}, "HSE06-D3(BJ)": {"highest_filled": -5.5, "lowest_empty": -4.56}}, "dipole_e_Å": -0.33}, {"state": "the arriving gas", "is": "a molecule of AlC₃H₉", "lengths_Å": {"Al145–C146": 1.95}, "bonded_neighbours_Å": {"Al145": "C154 1.95, C146 1.95, C150 1.95", "C146": "H148 1.09, H149 1.09, H147 1.10, Al145 1.95"}, "hirshfeld_charges_e": {"Al145": 0.58, "C146": -0.28}, "homo_lumo_gap_eV": {"r²SCAN+rVV10": 5.74, "HSE06-D3(BJ)": 6.4}}, {"state": "the adsorbed complex", "is": "a minimum off the path, the lowest that was found with the gas whole, which may lie at another site", "energy_eV": -0.94, "lengths_Å": {"Al145–C146": 1.99, "Al145–Si10": 2.63, "H148–Si27": 2.97}, "bonded_neighbours_Å": {"Si10": "Si9 2.35, Si26 2.37, Si22 2.37, Al145 2.63", "Si27": "Si15 2.33, Si43 2.38, Si11 2.38, Si42 2.38", "Al145": "C154 1.97, C150 1.99, C146 1.99, Si10 2.63", "C146": "H148 1.10, H147 1.10, H149 1.10, Al145 1.99", "H148": "C146 1.10"}, "hirshfeld_charges_e": {"Si10": 0.0, "Si27": 0.01, "Al145": 0.36, "C146": -0.28, "H148": -0.01}, "gap_eV": {"r²SCAN+rVV10": 0.61, "HSE06-D3(BJ)": 0.97}, "dipole_e_Å": -0.64, "other_bonds_since_the_reactants": "Si10–Al145 formed"}, {"state": "the path's start", "is": "no minimum, but the point from which DFT's free relaxation began, as the potential's search placed it", "energy_eV": -0.27, "lengths_Å": {"Al145–Si11": 4.09, "C146–Si15": 3.94, "Al145–C146": 1.96}}, {"state": "the path's end", "is": "a minimum", "energy_eV": -2.57, "lengths_Å": {"Al145–Si11": 2.45, "C146–Si15": 1.89, "Al145–C146": 3.64}, "bonded_neighbours_Å": {"Si11": "Si23 2.36, Si27 2.37, Si12 2.39, Al145 2.45", "Si15": "C146 1.89, Si27 2.36, Si31 2.36, Si16 2.40", "Al145": "C154 1.95, C150 1.95, Si11 2.45", "C146": "H149 1.09, H148 1.10, H147 1.10, Si15 1.89"}, "hirshfeld_charges_e": {"Si11": -0.06, "Si15": 0.11, "Al145": 0.46, "C146": -0.2}, "moments_muB": {"cell": 0.0, "Si12": 0.62, "Si16": -0.61}, "gap_eV": {"r²SCAN+rVV10": 0.54, "HSE06-D3(BJ)": 0.89}, "dipole_e_Å": 0.12}]}, "structures": {"about": "Positions in Å of the reacting groups and the atoms that hold them, with the vacuum along +z. The slab is periodic in its plane, so two bonded atoms may be printed a cell apart. The minima and saddles are r²SCAN+rVV10's.", "the path's start": "Si11 8.34 7.68 15.25; Si12 10.56 7.69 14.52; Si15 8.69 11.53 14.57; Si16 10.93 11.54 15.26; Si23 7.80 5.86 13.80; Si27 7.80 9.51 13.81; Si31 7.80 13.55 13.81; Al145 8.32 8.43 19.26; C146 8.22 10.08 18.20; H147 9.15 10.22 17.63; H148 7.39 10.07 17.48; H149 8.11 10.97 18.83; C150 7.14 6.90 18.96; H151 7.70 6.10 18.46; H152 6.77 6.48 19.90; H153 6.28 7.13 18.32; C154 9.58 8.36 20.76; H155 9.11 8.84 21.63; H156 9.83 7.34 21.07; H157 10.51 8.91 20.59", "the path's end": "Si11 8.41 7.71 15.04; Si12 10.80 7.67 14.90; Si15 8.35 11.53 15.00; Si16 10.75 11.52 14.93; Si23 7.79 5.82 13.75; Si27 7.80 9.61 13.75; Si31 7.80 13.49 13.81; Al145 7.32 7.86 17.22; C146 7.69 11.45 16.77; H147 8.16 10.63 17.32; H148 6.61 11.32 16.77; H149 7.92 12.38 17.31; C150 5.37 7.91 17.17; H151 4.98 6.98 16.74; H152 4.90 8.06 18.14; H153 5.02 8.73 16.51; C154 8.39 7.91 18.85; H155 7.83 8.26 19.72; H156 8.75 6.90 19.07; H157 9.28 8.54 18.74"}, "notes_on_the_results": {"doubts": ["A further relaxation, which began with an unpaired electron on each lone dangling bond, lowered the path's end by 0.15 eV in r²SCAN+rVV10, and the values use that form. The way to it wasn't calculated, and any other state with two such bonds may be too high by about as much."]}, "run_times": ["relaxations with the learned potential PET-MAD and D3(BJ) (144 atoms): 48 s on 8 vCPUs (AMD EPYC).", "r²SCAN+rVV10 relaxation in VASP, with the learned potential PET-MAD choosing the steps, 20 runs (144 to 160 atoms): 600 to 9,006 s each on 32 vCPUs (AMD EPYC, Intel Xeon).", "r²SCAN+rVV10 single point in VASP, after a rough start in RPBE, 20 runs (144 to 157 atoms): 917 to 6,180 s each on 32 vCPUs (AMD EPYC, Intel Xeon).", "search for the step's paths with the learned potential PET-MAD and D3(BJ) (157 atoms): 4,375 s on 16 vCPUs (AMD EPYC).", "r²SCAN+rVV10 relaxation of a molecule in VASP, with the learned potential PET-MAD choosing the steps (13 atoms): 961 s on 8 vCPUs (Intel Xeon).", "r²SCAN+rVV10 single point of a molecule in VASP, after a rough start in RPBE (13 atoms): 158 s on 8 vCPUs (AMD EPYC).", "r²SCAN+rVV10 search for saddles and their ends in VASP, with the learned potential PET-MAD choosing the steps (157 atoms): 4,080 s on 32 vCPUs (AMD EPYC).", "rev-vdW-DF2 single point of a molecule in VASP, after a rough start in RPBE (13 atoms): 60 s on 8 vCPUs (Intel Xeon).", "RPBE single point of a molecule in VASP, after a rough start in RPBE (13 atoms): 38 s on 8 vCPUs (AMD EPYC).", "HSE06-D3(BJ) single point of a molecule in VASP, after a rough start in RPBE (13 atoms): 53 s on 8 vCPUs (Intel Xeon).", "rev-vdW-DF2 single point in VASP, after a rough start in RPBE, 2 runs (144 to 157 atoms): 425 to 630 s each on 16 vCPUs (AMD EPYC).", "RPBE single point in VASP, after a rough start in RPBE, 2 runs (144 to 157 atoms): 502 to 668 s each on 16 vCPUs (AMD EPYC).", "HSE06-D3(BJ) single point in VASP, after a rough start in RPBE, 4 runs (144 to 157 atoms): 1,595 to 3,652 s each on 32 vCPUs (AMD EPYC, Intel Xeon).", "rev-vdW-DF2 single point in VASP, after a rough start in RPBE, 2 runs (157 atoms): 533 to 760 s each on 32 vCPUs (AMD EPYC).", "RPBE single point in VASP, after a rough start in RPBE, 2 runs (157 atoms): 530 to 679 s each on 32 vCPUs (AMD EPYC).", "r²SCAN+rVV10 force constants by finite differences in VASP, 3 runs (144 to 157 atoms): 6,245 to 31,560 s each on 32 vCPUs (AMD EPYC).", "r²SCAN+rVV10 force constants by finite differences in VASP (13 atoms): 3,105 s on 8 vCPUs (Intel Xeon).", "search for the lowest product with the learned potential PET-MAD and D3(BJ) (157 atoms): 683 s on 16 vCPUs (AMD EPYC)."]}